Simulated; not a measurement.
{"formula": "Y6Co2Ga", "space_group": "Immm", "property": "electric field gradients and quadrupole couplings", "method": {"name": "r²SCAN", "program": "dft", "known_error": "In our tests on 74 crystals, none a known magnet or with a U, 83 quadrupole couplings lay typically 10% from the measured ones, but small ones can be far off, and in four salts with nearly degenerate d orbitals Fe's Mössbauer splittings were mostly 1.6 to 3 times too large."}, "notes": ["The gradients are for atoms at rest. Vzz is the tensor's principal value of largest size. A coupling is the size of eQVzz/h, for the isotope's tabulated quadrupole moment Q (Stone, IAEA, INDC(NDS)-0833, 2021). A site's number counts its element's sites in the structure's order.", "The gradients are those of the magnetic state, whose order, uneven filling of the orbitals or slight distortion can give a site a gradient or an asymmetry that the structure's symmetry forbids. Where it makes a site's atoms differ, the largest is given. An NQR line leaves out the hyperfine field of that order, which would split it.", "The remaining notes are on the crystal's structure and ground state.", "r²SCAN puts the magnetic metals Cr, Fe and Co too low in energy beside many of their compounds, so one that has been made can seem unstable, most of all where that element is among its competing phases.", "r²SCAN can give a metal moments that are too large, or that the real one lacks, and can choose the wrong order."], "caution": "Some of these results are doubtful; see the notes after them.", "values": {"sites": {"Y1": {"Vzz_1e21_V_per_m2": 5.9, "asymmetry": 0.35}, "Y2": {"Vzz_1e21_V_per_m2": 2.43, "asymmetry": 0.61}, "Y3": {"Vzz_1e21_V_per_m2": -7.4, "asymmetry": 0.25}, "Co1": {"Vzz_1e21_V_per_m2": -2.57, "asymmetry": 0.06, "isotope": "59Co", "quadrupole_coupling_size_MHz": 26.1, "highest_NQR_line_MHz": 5.59}, "Co2": {"Vzz_1e21_V_per_m2": 6.62, "asymmetry": 0.59, "isotope": "59Co", "quadrupole_coupling_size_MHz": 67.3, "highest_NQR_line_MHz": 13.9}, "Ga1": {"Vzz_1e21_V_per_m2": 2.69, "asymmetry": 0.76, "Vzz_axis": "along b", "isotope": "69Ga", "quadrupole_coupling_size_MHz": 11.1, "highest_NQR_line_MHz": 6.06}, "Ga2": {"Vzz_1e21_V_per_m2": 0.42, "asymmetry": 0.09, "Vzz_axis": "along c", "isotope": "69Ga", "quadrupole_coupling_size_MHz": 1.73, "highest_NQR_line_MHz": 0.865}}}, "structure": {"cell": {"a": 9.421, "b": 9.618, "c": 9.881}, "sites": [["Y", "8l", 0, 0.2955, 0.2276], ["Y", "8m", 0.2021, 0, 0.1803], ["Y", "8n", 0.2847, 0.3173, 0], ["Co", "4g", 0, 0.1174, 0], ["Co", "4i", 0, 0, 0.3907], ["Ga", "2b", 0, 0.5, 0.5], ["Ga", "2d", 0.5, 0, 0.5]], "relaxed_in": "r²SCAN", "starting_structure": "a calculated one from the Materials Project"}, "ground_state": {"method": "r²SCAN", "program": "dft", "energy_above_hull_meV_per_atom": 19, "magnetic_order": "antiferromagnetic", "kind_of_order_is_decided_in_this_method": false}, "notes_on_the_results": {"notes": ["At Ga2, a coarser mesh of k-points changes the gradient by 11%.", "By Löwdin's projections, Ga1's p orbital along the axis of Vzz holds 0.93 electrons, and the two across it 0.96 each on average; Ga2's p orbital along the axis of Vzz holds 0.91 electrons, and the two across it 0.91 each on average. These counts move charge from anions to cations, so they compare only between sites with like neighbours, and to about 0.03 electron. In our tests an imbalance of under 0.2 electron followed the gradient poorly.", "At Y1, Y2, Y3, Co1 and Co2, a coarser mesh of k-points may change the gradient by up to a quarter, or by 0.04 × 10²¹ V/m² where it is small.", "The remaining notes are on the crystal's structure and ground state.", "The magnetic order is undecided, since the lowest states are too close to rank with confidence."]}, "run_times": {"this_property": ["r²SCAN single point with electric field gradients, 2 runs (36 atoms, spin-polarised): 3.3 min (54 k-points) and 5.5 min (108 k-points) on 16 vCPUs (AMD EPYC).", "r²SCAN single point (36 atoms, 108 k-points, spin-polarised): 4.7 min on 16 vCPUs (AMD EPYC).", "Together these used 3.6 vCPU-hours."]}}